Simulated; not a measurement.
{"formula": "CuIn5Se8", "space_group": "P-42m", "property": "band gap", "method": {"name": "HSE06, without phonons or spin–orbit coupling, but for the values that name the coupling", "program": "dft", "known_error": "In our tests on 80 compounds of Cu or Ag, HSE06 missed the measured gap by 0.35 eV on average, and was usually too narrow."}, "values": {"band_gap_eV": 1.12, "gap_type": "direct", "valence_top_at": "Γ", "conduction_bottom_at": "Γ", "least_direct_gap_eV": 1.12, "band_gap_with_spin_orbit_eV": 1.09}, "measured": ["Measured on CuIn5Se8 (P-42m): band gap 1.32 eV (film)."], "structure": {"cell": {"a": 5.78, "c": 11.51}, "sites": [["Cu", "1a", 0, 0, 0], ["In", "1b", 0.5, 0.5, 0.5], ["In", "4m", 0, 0.5, 0.2378], ["Se", "4n", 0.2263, 0.2263, 0.3842], ["Se", "4n", 0.2583, 0.2583, 0.8963]], "relaxed_in": "r²SCAN+rVV10", "starting_structure": "a calculated one from the Materials Project"}, "ground_state": {"method": "r²SCAN+rVV10", "program": "dft", "energy_above_hull_meV_per_atom": 1, "band_gap_eV": 0.48, "magnetic_order": "none"}, "notes_on_the_results": {"notes": ["The gap with spin–orbit coupling is HSE06's, less the 0.03 eV that the coupling takes from the gap in r²SCAN on this structure."]}, "run_times": {"this_property": ["HSE06 single point with band energies (14 atoms, 75 k-points, bands at 8 k-points): 92 s on 16 vCPUs (AMD EPYC).", "r²SCAN single point, 2 runs (14 atoms): 17 s (32 k-points) and 30 s (100 k-points) on 4 vCPUs (AMD EPYC).", "r²SCAN single point with band energies (14 atoms, 64 k-points, bands at 58 k-points): 20 s on 16 vCPUs (AMD EPYC).", "r²SCAN single point with band energies (14 atoms, 64 k-points, bands at 27 k-points): 46 s on 4 vCPUs (AMD EPYC).", "r²SCAN+SOC single point with band energies (14 atoms, 75 k-points, with a search for the band edges over many further k-points): 99 s on 16 vCPUs (AMD EPYC).", "Together these used 62 vCPU-minutes.", "Of these, the runs added for a study of the band edges with spin–orbit coupling (methods run: r²SCAN, r²SCAN+SOC) used 38 vCPU-minutes.", "A calculation may also rest on runs that weren't added for it."]}}